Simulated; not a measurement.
{"formula": "AgCd2GaS4", "space_group": "I-42m", "property": "surface energy and band edges", "of": {"face": "(1 1 0)", "terminations": ["AgGaS2, with S at 1.89 Å beneath it as cut", "S, with 2 Cd at 0.17 Å beneath it as cut"]}, "method": {"name": "r²SCAN on a slab, with HSE06 for the band edges that are marked so", "program": "dft", "known_error": "In our tests on ten faces, ionisation energies were on average 0.4 eV off in HSE06 and 0.8 in r²SCAN, and up to 1.1 and 1.7 too low (MgO), and seven faces' affinities 0.3 and 0.4 eV off on average, and up to 0.9 and 1.2; the surface energy is untested."}, "notes": ["The cut breaks 4.4 Cd–S (2.54 Å), 2.2 Ag–S (2.58 Å) and 2.2 Ga–S (2.29 Å) bonds per nm², for the two new faces together.", "The slab's two sides differ, so its energy and stress are their means, and any pair of numbers is in the order of the terminations.", "The slab is bare and stoichiometric. A learned potential (PET-OMat) chose its cut and starting positions, from which r²SCAN relaxed it, with its middle held. A reconstruction may have been missed.", "The remaining notes are on the crystal's structure and ground state.", "r²SCAN puts Cu's and Ag's filled d levels too high, so such a compound's gap is typically 0.6 to 1.1 eV too narrow, and can close."], "structure": {"cell": {"a": 5.829, "c": 11.036}, "sites": [["Ag", "2a", 0, 0, 0], ["Cd", "4d", 0, 0.5, 0.25], ["Ga", "2b", 0, 0, 0.5], ["S", "8i", 0.2292, 0.2292, 0.3834]], "relaxed_in": "r²SCAN", "starting_structure": "a calculated one from the Alexandria database", "slab": {"atoms": 40, "thickness_A": 20.6, "surface_cell": {"a": 6.89, "b": 6.89, "gamma": 106.5}}}, "values": {"mean_surface_energy_J_per_m2": 0.47, "ionisation_energy_eV": [6.13, 6.11], "electron_affinity_eV": [4.68, 4.66], "ionisation_energy_hse06_eV": [6.58, 6.56], "electron_affinity_hse06_eV": [4.48, 4.46], "mean_tensile_surface_stress_averaged_over_directions_N_per_m": 0.3, "outer_atoms_move_out_from_slab_middle_A": [{"Ag": -0.47, "S": 0.16, "Ga": -0.48}, {"S": 0.32}]}, "ground_state": {"method": "r²SCAN", "program": "dft", "energy_above_hull_meV_per_atom": 1, "magnetic_order": "none"}, "run_times": {"this_property": ["The learned potential PET-OMat, first guess at the structure, which DFT may not use (8 atoms): 10 s on 4 vCPUs (AMD EPYC).", "The learned potential PET-OMat, screening and relaxations of candidate slabs, 3 runs (at most 128 atoms): from 37 s (1 face) to 3.7 min (13 faces) on 16 vCPUs, summing to 5.7 min.", "r²SCAN single point, 4 runs (cell with vacuum): from 14 s (40 atoms, 9 k-points) to 48 s (64 atoms, 8 k-points) on 16 vCPUs (AMD EPYC), summing to 1.8 min.", "r²SCAN single point, 9 runs: from 11 s (8 atoms, 54 k-points) to 58 s (32 atoms, 16 k-points, cell with vacuum) on 4 vCPUs (AMD EPYC), summing to 4.1 min.", "r²SCAN relaxation in a fixed cell, 6 runs (cell with vacuum): from 12 s (24 atoms, 9 k-points, 5 steps) to 58 s (64 atoms, 6 k-points, 5 steps) on 16 vCPUs (AMD EPYC), summing to 2.6 min.", "r²SCAN single point with band energies, 3 runs (cell with vacuum): from 38 s (40 atoms, 9 k-points, bands at 13 k-points) to 2.1 min (64 atoms, 8 k-points, bands at 18 k-points) on 16 vCPUs (AMD EPYC), summing to 3.4 min.", "r²SCAN single point with band energies (8 atoms, 75 k-points, bands at 1 k-point): 10 s on 4 vCPUs (AMD EPYC).", "HSE06 single point with band energies (8 atoms, 75 k-points, bands at 2 k-points): 23 s on 16 vCPUs (AMD EPYC).", "HSE06 single point, 3 runs (cell with vacuum): from 24 s (24 atoms, 4 k-points) to 1.8 min (48 atoms, 3 k-points) on 16 vCPUs (AMD EPYC), summing to 3.0 min.", "Together these used 4.8 vCPU-hours.", "These runs were for 3 cuts of its faces together."]}}